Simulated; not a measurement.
{"formula": "Ba6Sr3Pt", "space_group": "Cmcm", "property": "orbital make-up of the electronic states", "method": {"name": "r²SCAN, with Löwdin's projections of the states", "program": "our DFT code", "known_error": "In our tests on 61 crystals, our DFT code and VASP agreed within 0.05 eV on a centre and 1 point on a share nine times in ten, but another choice of orbitals often changes a share by 10 to 60% of itself, and typically moves a centre by 0.1 eV, or by 0.3 for an early metal's d and 0.7 for a metal's p."}, "notes": ["Our DFT code projects the states on free atoms' orbitals, made orthogonal by Löwdin's method, and our own script averages over energy, so counts and shares are approximate.", "A shell's centre is the mean energy of the middle 80% of its filled states, over all its element's atoms, and its marks are the means around their 10% and 90% points. Its count includes its share of the bonds, so a formally empty shell has one too.", "Energies are from the Fermi level, and states are counted down to −12 eV, or −17 for Ba 5p. A shell may have gaps between its marks, so its centre is a mean and needn't be a level. Weight in a distant band can pull a mark far out, and the centre too.", "Densities of states are of both spins, and are converged to about 5%, except beside narrow peaks and in dips. Those at the Fermi level are averaged over about 0.1 eV, so beside a steep edge they take in its tail.", "The rest of the states lies in shells that aren't named, such as most elements' outer s, or in no orbital, as between the atoms. Most metals' empty p shells aren't projected on, so their neighbours' counts and shares take in part of that weight.", "The empty d shells of Ba and Sr are projected on for the shares, and not for the counts.", "The d shells of Ba and Sr are wide enough to take in part of the neighbours' states, so their weight at the Fermi level can be too high.", "These states are calculated without spin–orbit coupling, which would split Ba 5p and Pt 5d.", "The remaining notes are on the crystal's structure and ground state.", "r²SCAN can give a metal moments that are too large, or that the real one lacks, and can choose the wrong order."], "caution": "The crystal's structure or ground state is in some doubt; see the notes after the results.", "structure": {"cell": {"a": 19.265, "b": 18.866, "c": 6.389}, "sites": [["Ba", "4c", 0, 0.0866, 0.25], ["Ba", "4c", 0, 0.751, 0.25], ["Ba", "8g", 0.1604, 0.2512, 0.25], ["Ba", "8g", 0.169, 0.579, 0.25], ["Sr", "4c", 0, 0.4124, 0.25], ["Sr", "8g", 0.1696, 0.9206, 0.25], ["Pt", "4c", 0, 0.2517, 0.25]], "relaxed_in": "r²SCAN", "starting_structure": "a calculated one from the Alexandria database"}, "values": {"states_at_the_fermi_level_per_eV_per_atom": 0.81, "mean_states_per_eV_per_atom_in_ranges_from_the_fermi_level": {"−1.5 to 0 eV": 0.82, "−0.3 to 0 eV": 0.89, "0 to 0.3 eV": 1.05, "0 to 1.5 eV": 1.71}, "shares_at_the_fermi_level_percent": {"Ba 5d": 57, "Sr 4d": 24, "Pt 5d": 1, "the rest": 19}, "states_at_the_fermi_level_per_eV_per_atom_of_its_element": {"Ba 5d": 0.76, "Sr 4d": 0.66, "Pt 5d": 0.043}}, "ground_state": {"method": "r²SCAN", "program": "our DFT code", "energy_above_hull_meV_per_atom": 16, "magnetic_order": "ferrimagnetic", "kind_of_order_is_decided_in_this_method": false}, "notes_on_the_results": {"notes": ["Within 1.5 eV of the Fermi level the density of states, per eV and atom and averaged over about 0.1 eV, is highest (2.16) at +1.05 eV. Within 1.5 eV of the Fermi level it is lowest (0.52) at −1.40 eV.", "The remaining notes are on the crystal's structure and ground state.", "The magnetic order is undecided, since a rougher run with opposed spins, which are slight within the atomic spheres, ended near or below parallel spins and wasn't followed up.", "In its magnetic order, a distortion shifts atoms by up to 0.03 Å, which is averaged out in the structure that is given."]}, "run_times": {"this_property": ["Our DFT code, r²SCAN single point with density of states, 3 runs (40 atoms, 150-point k-mesh for the density of states, spin-polarised): from 70 min to 96 min (both of those: 3×3×3 k-mesh) on 32 vCPUs (Intel Xeon), summing to 4.2 h.", "Our DFT code, r²SCAN single point with density of states, with its SCF unconverged, 2 runs (40 atoms, 80 k-points, 150-point k-mesh for the density of states, spin-polarised): 40 min to 1.9 h each on 32 vCPUs (Intel Xeon).", "Our DFT code, r²SCAN single point with density of states, with its SCF unconverged (40 atoms, 3×3×3 k-mesh, 150-point k-mesh for the density of states, spin-polarised): 63 min on 16 vCPUs (Intel Xeon).", "Our DFT code, r²SCAN single point with density of states, out of memory (40 atoms, 80 k-points, 150-point k-mesh for the density of states, spin-polarised): 3 s on 32 vCPUs (Intel Xeon).", "Together these used 232 vCPU-hours.", "Of these, the runs added for the analysis of the shells (methods run: r²SCAN) used 178 vCPU-hours.", "Of these, the runs added for the analysis of the Fermi level (methods run: r²SCAN) used 54 vCPU-hours.", "A calculation may also rest on runs that weren't added for it."]}}